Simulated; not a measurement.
{"formula": "KPaTe2Cl", "space_group": "P2_1/m", "property": "band gap", "method": {"name": "HSE06, without phonons or spin–orbit coupling", "program": "dft", "known_error": "We have no test on such magnets, and in our tests on four magnetic dioxides of actinides HSE06 missed the measured gap by 0.3 eV on average."}, "notes": ["Whether the gap is direct is judged in the zone of the magnetic cell, which is twice as large as the crystal's primitive cell and folds its bands.", "Spin–orbit coupling, which is left out, splits a partly filled f shell, and may change this gap markedly.", "The remaining notes are on the crystal's structure and ground state.", "Few compounds of Pa have been made, so a missing competing phase is likelier than usual.", "A partly filled 5f shell has several states in r²SCAN, and a calculation can end in one that is up to 0.1 eV per atom above the lowest, with another gap and another ranking of the magnetic orders.", "r²SCAN puts the filled 5f levels of protactinium too high and the empty ones too low, so the real gap may be much wider than r²SCAN's.", "r²SCAN+rVV10 can choose the wrong magnetic order, or give one to a crystal that really has none."], "caution": "The crystal's structure or ground state is in some doubt; see the notes after the results.", "values": {"band_gap_eV": 2.25, "gap_type": "indirect", "least_direct_gap_eV": 2.3, "band_gap_with_spin_orbit_eV": null}, "structure": {"cell": {"a": 8.971, "b": 4.464, "c": 9.598, "beta": 104.82}, "sites": [["K", "2e", 0.2234, 0.25, 0.3133], ["Pa", "2e", 0.3276, 0.25, 0.8182], ["Te", "2e", 0.6386, 0.25, 0.3857], ["Te", "2e", 0.6874, 0.25, 0.9559], ["Cl", "2e", 0.0249, 0.25, 0.7306]], "relaxed_in": "r²SCAN+rVV10", "starting_structure": "a calculated one from the Alexandria database"}, "ground_state": {"method": "r²SCAN+rVV10", "program": "dft", "energy_above_hull_meV_per_atom": 38, "band_gap_eV": 0.76, "band_gap_with_spin_orbit_eV": 0.59, "magnetic_order": "antiferromagnetic"}, "notes_on_the_results": {"notes": ["HSE06 with spin–orbit coupling isn't set up here for magnets. The change that the coupling makes in r²SCAN+rVV10 would leave a gap of 2.08 eV, but what it does to this partly filled shell there needn't hold in HSE06.", "The remaining notes are on the crystal's structure and ground state.", "The ground state's moments on protactinium are the spins alone, without the orbital moments that spin–orbit coupling brings. The real moments on protactinium, and their order, may be quite different, or they may vanish."]}, "run_times": {"this_property": ["HSE06 single point with band energies, 2 runs (20 atoms, 12 k-points, bands at 6 k-points, spin-polarised): 17 to 22 min each on 32 vCPUs (Intel Xeon).", "PBEsol+U single point, 2 runs (20 atoms, 4 k-points, spin-polarised): 56 s to 7.7 min each on 4 vCPUs (Intel Xeon).", "PBEsol+U search for the lowest filling of the orbitals (20 atoms, 4 k-points, spin-polarised, light settings): 17 min on 4 vCPUs (Intel Xeon).", "Together these used 22 vCPU-hours."]}}